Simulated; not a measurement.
{"formula": "Tl3Pr2AcS6", "space_group": "C2/m", "property": "effective masses", "method": {"name": "r²SCAN+rVV10 without spin–orbit coupling or phonons, as the bare bands' conductivity masses, averaged over each edge's carriers at 300 K", "program": "Our DFT code and BoltzTraP2 26.3.1", "known_error": "We have no test with 4f electrons in the core, and in our tests against HSE06 with spin–orbit coupling, r²SCAN's mean masses were 8% off for the electrons of 12 semiconductors and 13% off for the holes of nine, which were mostly too light."}, "notes": ["A carrier's mass is the harmonic mean over directions.", "The distance to the next band is the least at one k-point, among the states within 0.1 eV of the edge.", "Real 4f levels, which are left out, can lie within the gap, and then take the place of a band edge.", "Coordinates of k are in the reciprocal axes of the conventional cell.", "The remaining notes are on the crystal's structure and ground state.", "Pr is calculated as trivalent, with its 4f electrons held in the core, so their moment and levels are left out. Its PAW file is pslibrary's, regenerated with an added f projector that was set by agreement with VASP.", "The gap in r²SCAN+rVV10 is typically 20 to 30% too narrow, by our tests.", "The ground state's values with spin–orbit coupling are our DFT code's without it, plus the changes that VASP finds in r²SCAN, since our DFT code can't add it with our PAW files that hold 4f electrons in the core."], "values": {"electron_mass_mₑ": 0.97, "electron_masses_by_direction_mₑ": {"at 2° from a": 0.65, "along b": 0.83, "at 2° from the normal to the ab plane": 3.0}, "electron_density_of_states_mass_mₑ": 2.4, "effective_density_of_conduction_states_at_300_K_per_cm3": 9.1e+19, "conduction_bottom_at": "zone-boundary point k = (0.5, 0.5, −0.5)", "distance_to_the_next_conduction_band_eV": 0.12, "hole_mass_mₑ": 0.39, "hole_masses_by_direction_mₑ": {"normal to the ab plane": 0.26, "along a": 0.51, "along b": 0.51}, "hole_density_of_states_mass_mₑ": 0.39, "effective_density_of_valence_states_at_300_K_per_cm3": 6.1e+18, "valence_top_at": "zone-boundary point k = (0, 0, 0.5)", "distance_to_the_next_valence_band_eV": 1.05}, "structure": {"cell": {"a": 7.38, "b": 12.773, "c": 7.784, "beta": 108.39}, "sites": [["Tl", "2a", 0, 0, 0], ["Tl", "4g", 0, 0.3337, 0], ["Pr", "4h", 0, 0.1666, 0.5], ["Ac", "2d", 0, 0.5, 0.5], ["S", "4i", 0.2263, 0, 0.7091], ["S", "8j", 0.2423, 0.3282, 0.7119]], "relaxed_in": "r²SCAN+rVV10", "starting_structure": "a calculated one from the Alexandria database"}, "ground_state": {"method": "r²SCAN+rVV10", "program": "our DFT code", "energy_above_hull_meV_per_atom": 17, "magnetic_order_without_4f_moments": "none"}, "run_times": {"this_property": ["Our DFT code, r²SCAN+rVV10 single point with band energies, 6 runs (12 atoms, 3×3×3 k-mesh): from 8 s (bands at 53 k-points) to 35 s (bands at 320 k-points) on 16 vCPUs, summing to 2.1 min.", "BoltzTraP2, band interpolation and Boltzmann transport (12 atoms, 4 bands, 769 irreducible k-points): 25 s on 4 vCPUs (AMD EPYC).", "Together these used 36 vCPU-minutes."]}}